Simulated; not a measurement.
{"formula": "NiSn4", "space_group": "Ccce", "property": "optical response and colour of a metal", "method": {"name": "r²SCAN", "program": "dft", "known_error": "In our tests on 21 metals, its reflectance near 633 nm missed the measured one by 4 percentage points in the median, but by 19 to 28 in copper, TiN and AuAl₂, and in an earlier test by 38 in VN."}, "notes": ["The spectrum is that of independent particles, without local fields or spin–orbit coupling. The free electrons' damping isn't calculated, but taken as 0.1 eV. The transitions between bands are smeared by 0.1 eV, and their lifetimes, which would smooth peaks and dips, are left out.", "A reflectance is a flat surface's at normal incidence, and the colour is that of its mirror reflection in daylight. They and ε are means over polarisations. The film is free-standing and has that mean ε, and the sunlight is AM1.5G. The sphere is far smaller than the wavelength, and a value for a range is a mean over photon energy.", "The lowest plasmon is taken as the first energy at which ε₁ rises through zero with an ε₂ under 2, or under 5 if that zero is sharp. The strongest peak of energy loss can lie far higher. Over 8 eV ε₁ often grazes zero, so the plasmon can be many eV wide, and another zero could have counted. Its energy hasn't been tested against measurement.", "The remaining notes are on the crystal's structure and ground state.", "r²SCAN puts grey tin, the reference for Sn, about 0.1 eV per atom too far below white tin, the metal (against the real difference in Mehl et al., arXiv:2010.07168). So a metal's formation energy can be about 0.1 eV too high for each Sn atom, as our fit to measured intermetallics also finds, with a wide scatter. That changes its energy above the hull only where elemental Sn is a competing phase."], "values": {"unscreened_plasma_energy_of_free_electrons_eV": 5.19, "least_unscreened_plasma_energy_over_polarisations_eV": 5.01, "polarisation_of_plasmon_and_onset": "none, as they are those of the mean ε", "lowest_plasmon_eV": 14.18, "interband_onset_eV": null, "reflectance_percent": {"450 nm": 71, "550 nm": 71, "633 nm": 73, "650 nm": 73}, "permittivity_at_633_nm": {"ε1": -20, "ε2": 38}, "interband_ε2": {"0.5 eV": 80, "0.75 eV": 71, "1 eV": 59, "1.25 eV": 52, "1.5 eV": 54, "2 eV": 36, "3 eV": 18, "5 eV": 4.9}, "plasmonic_quality_−ε1/ε2_at_633_nm": 0.52, "colour_CIELAB": {"L*": 88, "a*": 2, "b*": 0, "C*": 2}, "sunlight_absorbed_by_an_opaque_piece_percent": 28, "daylight_through_a_10_nm_film_percent": 12, "width_of_hyperbolic_range_eV": 0.0, "absorption_of_a_small_sphere_in_water_um2_per_um3": {"400 to 700 nm": 8.2, "700 to 1350 nm": 2.6}, "mean_interband_ε2_from_800_to_2500_nm": 63}, "structure": {"origin_choice": 2, "cell": {"a": 6.247, "b": 11.709, "c": 6.242}, "sites": [["Ni", "4a", 0, 0.25, 0.25], ["Sn", "16i", 0.1863, 0.1251, 0.565]], "relaxed_in": "r²SCAN", "starting_structure": "a calculated one from the Open Quantum Materials Database"}, "ground_state": {"method": "r²SCAN", "program": "dft", "energy_above_hull_meV_per_atom": 83, "magnetic_order": "none"}, "notes_on_the_results": {"notes": ["The free electrons' plasma energy is 5.19 eV (5.0 along a, 5.4 along b and 5.2 along c). With the transitions between bands, the lowest plasmon lies at 14.18 eV, where the mean ε₁ rises through zero and ε₂, with the free electrons' part, is 0.33.", "The mean ε₂ of the transitions between bands is already over 1 at 0.3 eV, the lowest energy that is looked at, so no onset is given. A clear window, in which it stays under 1 just above the plasmon, is looked for only where the plasmon lies under 5 eV.", "The absorption of a small sphere of it in water has no strong, clear peak between 0.5 and 5 eV, but rises to 61 μm² per μm³ by 5 eV. The sphere's plasmon needs ε₁ near −3.5 and a small ε₂.", "From 1.33 eV to 1.46 eV, ε₁ is negative for one polarisation and positive for another. But to count as hyperbolic it has to be larger in size than ε₂ in both, and no such range is 0.05 eV wide. Within that stretch it comes nearest at 1.40 eV, where ε is −8.2 + 53i along a, 1.9 + 51i along b and −4.1 + 57i along c."]}, "run_times": {"this_property": ["r²SCAN single point with independent-particle optics (10 atoms, 256 k-points, 151 bands, k·p interpolation between the k-points): 3.1 min on 4 vCPUs (AMD EPYC)."]}}